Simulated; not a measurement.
{"formula": "RbIrCdH6", "space_group": "P312", "property": "band gap under pressure", "method": {"name": "r²SCAN, from cells of slightly less and more volume with the shape and atoms relaxed, at 0 K", "program": "dft", "known_error": "In our tests of r²SCAN on nine mostly stiff crystals without moments, the gap's dE/d ln V was on average 1.0 eV from the measured one and its dE/dP 7 meV per GPa, though a soft crystal's error per GPa can be many times that."}, "notes": ["The slopes leave out spin–orbit coupling, which can change them.", "The remaining notes are on the crystal's structure and ground state.", "The gap in r²SCAN is typically 20 to 30% too narrow, by our tests.", "With spin–orbit coupling a gap in r²SCAN is usually too narrow, so it needn't be nearer the real one than the gap without."], "caution": "Some of these results are doubtful; see the notes after them.", "values": {"gap_slope_with_pressure_meV_per_GPa": -12.7, "gap_slope_with_log_volume_eV": 0.4, "least_direct_gap_slope_with_log_volume_eV": -0.38, "hydrostatic_bulk_modulus_GPa": 31.4}, "structure": {"cell": {"a": 4.903, "c": 6.117}, "sites": [["Rb", "1a", 0, 0, 0], ["Ir", "1d", "1/3", "2/3", 0.5], ["Cd", "1f", "2/3", "1/3", 0.5], ["H", "6l", 0.0802, 0.3897, 0.3319]], "relaxed_in": "r²SCAN", "starting_structure": "a calculated one from the Alexandria database"}, "ground_state": {"method": "r²SCAN", "program": "dft", "energy_above_hull_meV_per_atom": 0, "band_gap_eV": 3.2, "band_gap_with_spin_orbit_eV": 2.99, "magnetic_order": "none"}, "notes_on_the_results": {"notes": ["With 2% less and more volume (steps of 0.02 in ln V), and the shape and atoms relaxed, the pressure changes by +0.66 and −0.60 GPa, which is a bulk modulus of 31.4 GPa. Each 1% of volume changes a by 0.19% and c by 0.61%.", "The r²SCAN gap changes by −9 meV when squeezed and by +7 meV when stretched, so dE/d ln V is 0.40 eV and dE/dP is −12.7 meV per GPa.", "The least direct gap changes by +6 meV when squeezed and by −9 meV when stretched, so its dE/d ln V is −0.38 eV and its dE/dP is 12.1 meV per GPa.", "A slope of under 1 eV in the volume is within the method's error, so even its sign is unsure."]}, "run_times": {"this_property": ["r²SCAN relaxation in a fixed cell, 4 runs (9 atoms, 294 k-points): from 14 s to 30 s (both of those: 3 steps) on 4 vCPUs, summing to 88 s.", "r²SCAN relaxation in a fixed cell (9 atoms, 294 k-points, 1 step): 6 s on 16 vCPUs (Intel Xeon).", "r²SCAN single point with band energies, 3 runs (9 atoms, 81 k-points, bands at 41 k-points): 7 to 15 s each on 4 vCPUs, summing to 37 s.", "Together these used 9.9 vCPU-minutes."]}}